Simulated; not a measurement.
{"formula": "FePdAu2", "space_group": "P4/mmm", "property": "Mössbauer parameters", "of": {"nucleus": "197Au"}, "method": {"name": "r²SCAN", "program": "dft", "known_error": "Those of linear gold(I) were 11 to 38% too small, and those of square-planar gold(III) up to 1.9 mm/s off, most of all where the measured one is near zero. These runs use the DFT code's usual PAW data, as the ground state did."}, "notes": ["The hyperfine field rests on the calculated magnetic order, leaves out its orbital and dipolar parts, which can be as large, and isn't given as a value. It has hardly been tested at this nucleus, and may be several times off.", "Spin–orbit coupling is left out, which can move the gradients at and beside Au. In our tests it moved some heavy elements' by next to nothing, and Bi's in Bi₂Se₃ by over half.", "The gradients are those of the magnetic state, whose order, uneven filling of the orbitals or slight distortion can give a site a gradient or an asymmetry that the structure's symmetry forbids.", "The remaining notes are on the crystal's structure and ground state.", "r²SCAN puts the magnetic metals Cr, Fe and Co too low in energy beside many of their compounds, so one that has been made can seem unstable, most of all where that element is among its competing phases.", "r²SCAN can give a metal moments that are too large, or that the real one lacks, and can choose the wrong order."], "values": {"sites": {"Au": {"isomer_shift_mm_per_s": null, "quadrupole_splitting_mm_per_s": -0.07, "Vzz_1e21_V_per_m2": -0.63, "asymmetry": 0, "Vzz_axis": "along c", "contact_hyperfine_field_T": null}}}, "structure": {"cell": {"a": 2.856, "c": 7.658}, "sites": [["Fe", "1a", 0, 0, 0], ["Pd", "1b", 0, 0, 0.5], ["Au", "2h", 0.5, 0.5, 0.2389]], "relaxed_in": "r²SCAN", "starting_structure": "a calculated one from the Alexandria database"}, "ground_state": {"method": "r²SCAN", "program": "dft", "energy_above_hull_meV_per_atom": 57, "magnetic_order": "ferromagnetic"}, "notes_on_the_results": {"notes": ["The parameters are for atoms at rest. Velocities are for the γ ray of 77.3 keV. The splitting has the sign of eQVzz, for the ground level's tabulated quadrupole moment Q of +547 mb (Stone, IAEA, INDC(NDS)-0833, 2021).", "At Au the isomer shift comes out as +1.96 mm/s.", "At Au the calculation gives a contact hyperfine field of −120.1 T, counted as positive along the crystal's net spin moment.", "By Löwdin's projections in the DFT code, Au's d orbitals hold 9.70 electrons, and dxy + dx²−y² − (dxz + dyz)/2 − dz² is +0.01, with z along the axis of Vzz. These counts move charge from anions to cations, so they compare only between sites with like neighbours, and to about 0.03 electron. A positive imbalance makes Vzz more positive, but uneven p orbitals, which aren't counted, often outweigh it.", "The isomer shift is against a source in Pt, from the density at the nucleus by a straight line that is fitted to the measured shifts of 12 sites. It misses those by nearly a fifth of their range, so the shift isn't given as a value."]}, "run_times": {"this_property": ["r²SCAN single point with electric field gradients (4 atoms, 15,680 k-points, spin-polarised): 94 s on 16 vCPUs (Intel Xeon).", "r²SCAN single point with electric field gradients on a coarser k-mesh as a check (4 atoms, 6,174 k-points, spin-polarised): 3.2 min on 4 vCPUs (Intel Xeon).", "r²SCAN single point (4 atoms, 3,468 k-points, spin-polarised): 2.0 min on 4 vCPUs (Intel Xeon).", "Together these used 46 vCPU-minutes."]}}